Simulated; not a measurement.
{"formula": "SrClF", "space_group": "P4/nmm", "property": "the elastic constants, and the bulk, shear and Young's moduli, in HSE06", "method": {"name": "small strains in HSE06, starting from the crystal as relaxed in HSE06", "program": "dft", "run_in": "HSE06", "as_run": ["The DFT code strained the relaxed crystal in HSE06. Its stresses are corrected for a coarse k-mesh by runs of r²SCAN."], "in_general": "The crystal is relaxed in HSE06, with D3 dispersion if its ground state is in HSE06+D3 or has layers, chains or molecules, and strained slightly along each independent direction, in its magnetic order. Each cell's atoms are relaxed on a coarse k-mesh, and r²SCAN's change of stress on a fine one corrects for that, except in magnetic, correlated or nearly gapless insulators. The moduli are Hill's means at 0 K. The DFT code relaxes the crystal and each strained cell's atoms, and gives the stresses. Our own scripts combine them and fit the constants."}, "notes": ["The DFT code strained the relaxed crystal in HSE06. Its stresses are corrected for a coarse k-mesh by runs of r²SCAN."], "values": {"bulk_modulus_in_HSE06_in_GPa": 50, "shear_modulus_in_HSE06_in_GPa": 25, "Young's_modulus_in_HSE06_in_GPa": 64}, "structure": {"origin_choice": 2, "cell": {"a": 4.139, "c": 7.008}, "sites": [["Sr", "2c", 0.25, 0.25, 0.1995], ["Cl", "2c", 0.25, 0.25, 0.6446], ["F", "2a", 0.75, 0.25, 0]], "relaxed_in": "HSE06", "starting_structure": "a measured one from the Crystallography Open Database"}, "notes_on_the_results": {"notes": ["Elastic constants in GPa (atoms relaxed under strains of about 1%, x along a and y in the plane of a and b): C₁₁ = 87.9, C₁₂ = 26.1, C₁₃ = 38.5, C₃₃ = 68.0, C₄₄ = 26.3, C₆₆ = 28.1.", "A polycrystal, by Hill's mean: bulk modulus 49.9 GPa, shear modulus 24.9 GPa, Young's modulus 64.0 GPa, Poisson's ratio 0.29.", "Held at the hybrid's lattice and not its own, and with its atoms relaxed, r²SCAN gives a bulk modulus of 51.2 GPa and a shear modulus of 26.5 GPa."]}, "run_times": {"this_calculation": ["r²SCAN relaxation in a fixed cell for the elastic constants, 5 runs (6 atoms, 150 k-points): from 8 s to 11 s (both of those: 4 steps) on 4 vCPUs (Intel Xeon), summing to 47 s.", "HSE06 relaxation in a fixed cell for the elastic constants, 4 runs (6 atoms, 32 k-points): from 6 s (2 steps) to 12 s (4 steps) on 16 vCPUs (AMD EPYC), summing to 32 s.", "r²SCAN single point for the elastic constants, 8 runs (6 atoms): from 4 s (32 k-points) to 6 s (150 k-points) on 4 vCPUs (Intel Xeon), summing to 42 s.", "Together these used 14 vCPU-minutes."]}}